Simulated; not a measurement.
{"formula": "Li2MoO3(TeO3)", "space_group": "P2_1/c", "property": "relaxed structure and ground state", "method": {"name": "r²SCAN0", "program": "dft", "in_general": "The crystal is relaxed with density functional theory in a plane-wave PAW code, using r²SCAN0, a hybrid of r²SCAN with a quarter of exact exchange, with spin. DFT starts from a learned potential's guess (PET-MAD or PET-OMat) where that lies near the starting structure, and from the starting structure too where the guess goes far. A few collinear magnetic orders are tried wherever a moment survives, and the relaxation keeps the starting symmetry unless such an order lowers it. All this is at 0 K, for perfectly ordered crystals, without zero-point energy, spin–orbit coupling, a Hubbard U or long-range dispersion forces. Here r²SCAN relaxes each crystal first and searches its magnetic orders. r²SCAN0 then relaxes it again on a coarser k-mesh, and its energy is corrected to the usual mesh by the change that r²SCAN shows between the two. In HSE06, where we tested it, that leaves an error of about 2 meV per atom in an insulator, and up to 20 in a metal. Where both functionals give a crystal no moments and a gap of over 0.15 eV, and r²SCAN shows that the coarser mesh displaces its structure, that is corrected in the same way."}, "structure": {"cell": {"a": 5.35, "b": 12.995, "c": 8.372, "beta": 124.5}, "sites": [["Li", "4e", 0.0321, 0.0678, 0.2348], ["Li", "4e", 0.2617, 0.1452, 0.0179], ["Mo", "4e", 0.474, 0.0892, 0.7545], ["Te", "4e", 0.1834, 0.708, 0.9351], ["O", "4e", 0.1707, 0.0551, 0.7696], ["O", "4e", 0.1948, 0.6907, 0.7124], ["O", "4e", 0.2174, 0.2487, 0.6902], ["O", "4e", 0.3028, 0.0201, 0.1639], ["O", "4e", 0.3093, 0.0908, 0.5086], ["O", "4e", 0.3305, 0.6562, 0.4661]], "relaxed_in": "r²SCAN0", "starting_structure": "a measured one from the Crystallography Open Database", "before_relaxation": {"space_group": "P2_1/c", "cell": {"a": 5.383, "b": 13.003, "c": 8.454, "beta": 124.62}, "sites": [["Li", "4e", 0.0323, 0.07, 0.2329], ["Li", "4e", 0.2581, 0.1476, 0.0164], ["Mo", "4e", 0.4702, 0.0897, 0.7528], ["Te", "4e", 0.1861, 0.7078, 0.9346], ["O", "4e", 0.1642, 0.0534, 0.7641], ["O", "4e", 0.1935, 0.6919, 0.7115], ["O", "4e", 0.2164, 0.2489, 0.6916], ["O", "4e", 0.3038, 0.0197, 0.1633], ["O", "4e", 0.3102, 0.0909, 0.5079], ["O", "4e", 0.3346, 0.6559, 0.4671]]}}, "values": {"volume_Å3_per_atom": 11.99, "density_g_per_cm3": 4.62, "formation_energy_eV_per_atom": -1.884, "band_gap_eV": 5.35, "least_direct_gap_eV": 5.45, "magnetic_order": "none"}, "measured": ["Measured at 293 K: a = 5.383 Å, b = 13.003 Å, c = 8.454 Å and β = 124.62° (Nguyen and Halasyamani, Inorganic Chemistry, 2012; COD 4330275). The relaxed volume is 1.5% smaller. In the measured cell, the relaxed fractional coordinates put every atom within 0.05 Å of its measured place."], "notes_on_the_results": {"notes": ["Relaxed Li₂MoO₃(TeO₃): space group P2_1/c, 40 atoms in the primitive cell, 11.99 Å³ per atom, 4.62 g/cm³", "Neighbours: Li1 has 5 O (4 at 1.92 to 2.05 and 1 at 2.69 Å) [1 more O at 2.98 Å]. Li2 has 5 O at 1.97 to 2.19 Å. Mo has 6 O (3 at 1.72 to 1.75 and 3 at 2.10 to 2.37 Å) [MoO₆ octahedron, uneven bonds, angles 75 to 105°]. Te has 3 O (1 at 1.85, 1 at 1.89 and 1 at 1.91 Å) [TeO₃ trigonal pyramid]. O1 has 1 Mo at 1.75 Å and 2 Li at 1.92 and 2.19 Å. O2 has 1 Te at 1.91 Å, 1 Mo at 2.10 Å and 1 Li at 2.17 Å. O3 has 1 Te at 1.85 Å, 2 Li at 2.10 and 2.69 Å and 1 Mo at 2.37 Å. O4 has 1 Mo at 1.73 Å and 2 Li at 1.95 and 1.97 Å. O5 has 1 Mo at 1.72 Å and 1 Li at 1.92 Å. O6 has 1 Te at 1.89 Å, 2 Li at 2.05 and 2.11 Å and 1 Mo at 2.13 Å. The shortest Li–Li distance is 2.89 Å and Li–Mo 3.09 Å.", "Formation energy: −1.884 eV per atom, from bcc Li (space group Im-3m), bcc Mo (space group Im-3m), trigonal Te (space group P3_121) and O₂ molecules.", "Magnetism: no moments.", "r²SCAN had relaxed the crystal to 12.22 Å³ per atom.", "Band gap (r²SCAN0): 5.35 eV, indirect, from Γ to a point near k = (0.07, 0.06, 0.43). The least direct gap is 5.45 eV, at Γ. On this structure r²SCAN's gap is 3.48 eV, and its least direct gap is 3.57 eV. Here k is in the reciprocal axes of the conventional cell."]}, "run_times": {"this_calculation": ["The learned potential PET-MAD, first guess at the structure, which DFT may not use (40 atoms): 56 s on 4 vCPUs (AMD EPYC).", "r²SCAN single point, 3 runs (40 atoms): from 29 s (20 k-points, spin-polarised) to 63 s (80 k-points) on 16 vCPUs (Intel Xeon), summing to 2.0 min.", "r²SCAN single point (40 atoms, 6 k-points): 13 s on 4 vCPUs (Intel Xeon).", "r²SCAN relaxation (40 atoms, 20 k-points, 8 steps): 40 s on 16 vCPUs (Intel Xeon).", "r²SCAN0 relaxation (40 atoms, 6 k-points, 10 steps): 93 s on 16 vCPUs (AMD EPYC).", "r²SCAN single point with band energies, 2 runs (40 atoms, 20 k-points): 33 s (bands at 80 k-points) and 49 s (bands at 28 k-points) on 16 vCPUs (Intel Xeon).", "r²SCAN0 single point with band energies (40 atoms, 12 k-points, bands at 1 k-point): 74 s on 16 vCPUs (Intel Xeon).", "Together these used 1.9 vCPU-hours."]}}